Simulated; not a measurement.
{"formula": "C12H15NOS", "space_group": "P-1", "property": "band gap", "method": {"name": "HSE06, without phonons or spin–orbit coupling, but for the values that name the coupling", "program": "dft", "known_error": ""}, "notes": ["HSE06's band edges were sought on its k-mesh, at points where the ground state's bands lie at or near their edges, and where its own levels pointed to a narrower gap. So a place that symmetry doesn't fix is usually taken from those bands, and is only rough.", "Coordinates of k are in the reciprocal axes of the conventional cell."], "values": {"band_gap_eV": 3.27, "gap_type": "indirect", "valence_top_at": "near k = (−0.15, 0.24, 0.4)", "conduction_bottom_at": "Γ", "least_direct_gap_eV": 3.32, "least_direct_gap_at": "near k = (−0.08, 0.11, 0.2)", "band_gap_with_spin_orbit_eV": 3.27}, "structure": {"cell": {"a": 7.769, "b": 7.655, "c": 10.144, "alpha": 111.36, "beta": 107.07, "gamma": 92.82}, "sites": [["C", "2i", 0.0096, 0.2702, 0.0354], ["C", "2i", 0.12, 0.155, 0.9634], ["C", "2i", 0.1532, 0.6913, 0.0408], ["C", "2i", 0.2358, 0.6912, 0.6283], ["C", "2i", 0.261, 0.5714, 0.9547], ["C", "2i", 0.2938, 0.1283, 0.064], ["C", "2i", 0.2864, 0.1811, 0.6212], ["C", "2i", 0.2842, 0.2113, 0.4937], ["C", "2i", 0.3847, 0.7252, 0.419], ["C", "2i", 0.3824, 0.7582, 0.2905], ["C", "2i", 0.4474, 0.2596, 0.4747], ["C", "2i", 0.4526, 0.1968, 0.7283], ["H", "2i", 0.0551, 0.3327, 0.157], ["H", "2i", 0.1073, 0.6647, 0.6466], ["H", "2i", 0.1218, 0.8329, 0.2372], ["H", "2i", 0.1554, 0.1954, 0.4076], ["H", "2i", 0.1606, 0.1412, 0.637], ["H", "2i", 0.1686, 0.4671, 0.8476], ["H", "2i", 0.2667, 0.0842, 0.148], ["H", "2i", 0.3054, 0.8357, 0.7047], ["H", "2i", 0.3176, 0.5849, 0.6461], ["H", "2i", 0.3447, 0.4981, 0.0166], ["H", "2i", 0.3558, 0.0219, -0.0031], ["H", "2i", 0.3525, 0.6589, 0.9299], ["H", "2i", 0.39, 0.2637, 0.1248], ["H", "2i", 0.4439, 0.2864, 0.3766], ["H", "2i", 0.4542, 0.1664, 0.8249], ["O", "2i", 0.0828, 0.0798, 0.8239], ["N", "2i", 0.2129, 0.7601, 0.192], ["S", "2i", 0.1728, 0.6683, 0.4368]], "relaxed_in": "r²SCAN+rVV10", "starting_structure": "a measured one from the Crystallography Open Database"}, "ground_state": {"method": "r²SCAN+rVV10", "program": "dft", "energy_above_hull_meV_per_atom": 148, "band_gap_eV": 2.55, "magnetic_order": "none"}, "notes_on_the_results": {"notes": ["Spin–orbit coupling doesn't change the gap in r²SCAN on this structure, and so is taken not to change HSE06's.", "The remaining notes are on the crystal's structure and ground state.", "Its volume ends 5% smaller than in the measured structure from which it began. The calculation leaves out thermal and zero-point expansion."]}, "run_times": {"this_property": ["HSE06 single point with band energies (60 atoms, 3×3×3 k-mesh, bands at 9 k-points): 48 s on 32 vCPUs (Intel Xeon).", "r²SCAN single point, 2 runs (60 atoms): 6 s (3×3×3 k-mesh) and 30 s (84 k-points) on 16 vCPUs.", "r²SCAN single point with band energies, 3 runs (60 atoms, 3×3×3 k-mesh): from 8 s (bands at 15 k-points) to 20 s (bands at 46 k-points) on 16 vCPUs, summing to 48 s.", "r²SCAN+SOC single point with band energies (60 atoms, 3×3×3 k-mesh, with a search for the band edges over many further k-points): 22 s on 16 vCPUs (AMD EPYC).", "Together these used 54 vCPU-minutes.", "Of these, the runs added for a study of the band edges with spin–orbit coupling (methods run: r²SCAN, r²SCAN+SOC) used 28 vCPU-minutes.", "A calculation may also rest on runs that weren't added for it."]}}